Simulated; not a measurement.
{"formula": "Ba2PdPt3Bi4", "space_group": "P-4m2", "property": "plasma frequency and Fermi velocity", "method": {"name": "r²SCAN+rVV10", "program": "The DFT code and BoltzTraP2 26.3.1", "known_error": "In our tests on 28 metals, its plasma frequencies missed the measured ones by 13% in the median and were mostly too high, most of all in the magnets Fe and FeSn, at 1.7 and 2.6 times the measured."}, "notes": ["BoltzTraP2 interpolated the bands from 1281 irreducible k-points. The sums over the Fermi surface are at 300 K, without spin–orbit coupling. The plasma frequency is Drude's, unscreened. All electrons are taken to have one mean free path λ, which isn't calculated. Correlations that make electrons heavier are left out."], "values": {"plasma_frequency_eV": 3.8, "rms_fermi_velocity_1e5_m_per_s": 5.06, "resistivity_times_mean_free_path_1e-16_ohm_m2": 19.4, "lowest_plasma_frequency_eV": 2.04, "highest_plasma_frequency_eV": 4.42, "resistivity_times_mean_free_path_along_best_axis_1e-16_ohm_m2": 14.3, "resistivity_times_mean_free_path_along_worst_axis_1e-16_ohm_m2": 67.2}, "structure": {"cell": {"a": 4.911, "c": 10.79}, "sites": [["Ba", "2g", 0, 0.5, 0.2406], ["Pd", "1a", 0, 0, 0], ["Pt", "1b", 0.5, 0.5, 0], ["Pt", "2g", 0, 0.5, 0.6234], ["Bi", "1c", 0.5, 0.5, 0.5], ["Bi", "1d", 0, 0, 0.5], ["Bi", "2g", 0, 0.5, 0.878]], "relaxed_in": "r²SCAN+rVV10", "starting_structure": "a calculated one from the Alexandria database"}, "ground_state": {"method": "r²SCAN+rVV10", "program": "dft", "energy_above_hull_meV_per_atom": 9, "magnetic_order": "none"}, "notes_on_the_results": {"notes": ["The plasma frequency is 4.42 eV in the ab plane and 2.04 along c, with a root mean square of 3.80. On their own k-mesh, these sums have 0.56 states per eV and atom at the Fermi level.", "The resistivity times λ is 14.3 × 10⁻¹⁶ Ω m² in the ab plane and 67.2 along c, with a harmonic mean of 19.4."]}, "run_times": {"this_property": ["r²SCAN+rVV10 single point with band energies, 9 runs (10 atoms, 192 k-points): from 17 s (bands at 90 k-points) to 70 s (bands at 1,281 k-points) on 16 vCPUs (AMD EPYC), summing to 5.3 min.", "BoltzTraP2, band interpolation and Boltzmann transport, 5 runs (10 atoms, 5 bands): from 5 s (40 irreducible k-points) to 21 s (1,281 irreducible k-points) on 4 vCPUs (AMD EPYC), summing to 46 s.", "Together these used 89 vCPU-minutes."]}}